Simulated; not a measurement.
{"formula": "Cu4HfTe4", "space_group": "I-42m", "property": "lattice thermal conductivity", "of": {"temperature_K": 600}, "method": {"name": "the phonons' Boltzmann equation with three-phonon, four-phonon and isotope scattering, and wave-like tunnelling between branches, on forces from r²SCAN+rVV10", "program": "The DFT code, phono3py 4.13 and FourPhonon 1.3, with our own scripts for the force constants", "known_error": "In our test of r²SCAN near 300 K on 7 crystals with such strongly damped phonons, it was typically a factor of 1.4 from the measured value, and mostly too low."}, "notes": ["The crystal is taken as perfectly ordered, and any mixing of its elements on one kind of site, as in a solid solution, would usually lower the conductivity, and greatly if their masses differ widely.", "The conductivity is a mean over directions, for the perfect lattice as it is at 0 K, whether or not that survives to this temperature.", "The force constants were fitted to the forces in 132 randomly displaced supercells, with Born charges found by perturbation theory with r²SCAN.", "The strongest bonds set the cubic forces' share, which says little of a loosely held atom.", "The carriers' medians are weighted by the heat that each mode carries, and that of the free path needn't be the product of the other two. These medians follow whichever modes still carry the heat, so more scattering can raise them.", "Branches are counted from the lowest at each wavevector.", "The phonons' mesh has 1,210 wavevectors, and a listed mode's share of the heat is that of all its equivalent wavevectors together. The modes nearest Γ also stand for the longer waves that the mesh misses, so their shares, and those of the lowest frequencies, depend on the mesh. The four-phonon rates are sampled at random, so the lifetime and share of a mode that is scattered mostly that way can be far off.", "Tunnelling between branches is in the conductivity, and is left out of the shares of the heat and of the medians.", "An element's sites are numbered in the order in which the structure lists them.", "Wavevectors q are in the reciprocal axes of the conventional cell.", "The values leave out spin–orbit coupling.", "The remaining notes are on the crystal's structure and ground state.", "r²SCAN+rVV10 puts Cu's and Ag's filled d levels too high, so such a compound's gap is typically 0.6 to 1.1 eV too narrow, and can close."], "caution": "Some of these results are doubtful; see the notes after them.", "structure": {"cell": {"a": 5.973, "c": 12.214}, "sites": [["Cu", "4c", 0, 0.5, 0], ["Cu", "4e", 0, 0, 0.2327], ["Hf", "2a", 0, 0, 0], ["Te", "8i", 0.2357, 0.2357, 0.3721]], "relaxed_in": "r²SCAN+rVV10", "starting_structure": "a calculated one from the Alexandria database"}, "values": {"conductivity_W_per_m_K": 1.7, "conductivity_by_axis_W_per_m_K": {"a": 1.8, "b": 1.8, "c": 1.5}, "isotopically_pure_conductivity_W_per_m_K": 1.7, "conductivity_in_100_nm_grains_W_per_m_K": 1.2, "conductivity_by_axis_within_one_100_nm_grain_W_per_m_K": {"a": 1.2, "b": 1.2, "c": 1.0}, "frequency_below_which_heat_is_carried_in_100_nm_grains_cm-1": {"50%": 37, "90%": 68}, "percent_of_heat_by_the_lowest_three_branches_in_100_nm_grains": 83, "lattice_thermal_diffusivity_mm2_per_s": 0.99, "isochoric_heat_capacity_MJ_per_m3_K": 1.7, "heat_carriers": {"median_free_path_nm": 36, "median_speed_km_per_s": 1.9, "median_lifetime_ps": 18, "percent_of_heat_capacity_that_carries_half_the_heat": 0.62}, "frequency_below_which_heat_is_carried_cm-1": {"50%": 31, "90%": 59}, "percent_of_heat_by_frequency_cm-1": {"0 to 20": 29, "20 to 30": 19, "30 to 40": 21, "40 to 50": 13, "50 to 60": 7, "60 to 70": 4, "70 to 80": 2, "over 80": 3}, "percent_of_heat_by_branch": {"1": 33, "2": 32, "3": 23, "4": 3, "5": 2, "6": 2, "7 to 27": 5}, "modes_that_carry_the_most_heat": [{"branch": 1, "at": "q = (1/11, 0, 0)", "equivalent_wavevectors": 4, "frequency_cm-1": 11, "speed_km_per_s": 2.1, "lifetime_ps": 150, "percent_of_heat": 4.8}, {"branch": 3, "at": "q = (1/11, 0, 0)", "equivalent_wavevectors": 4, "frequency_cm-1": 17, "speed_km_per_s": 3.4, "lifetime_ps": 47, "percent_of_heat": 3.9}, {"branch": 2, "at": "q = (1/11, 0, 0)", "equivalent_wavevectors": 4, "frequency_cm-1": 12, "speed_km_per_s": 2.3, "lifetime_ps": 80, "percent_of_heat": 3.1}, {"branch": 3, "at": "q = (1/11, 0, 1/5)", "equivalent_wavevectors": 8, "frequency_cm-1": 28, "speed_km_per_s": 3.5, "lifetime_ps": 17, "percent_of_heat": 2.7}, {"branch": 2, "at": "q = (1/11, 0, 1/5)", "equivalent_wavevectors": 8, "frequency_cm-1": 17, "speed_km_per_s": 2.2, "lifetime_ps": 42, "percent_of_heat": 2.6}, {"branch": 1, "at": "q = (1/11, 0, 1/5)", "equivalent_wavevectors": 8, "frequency_cm-1": 13, "speed_km_per_s": 1.7, "lifetime_ps": 67, "percent_of_heat": 2.5}, {"branch": 2, "at": "q = (0, 0, 1/5)", "equivalent_wavevectors": 2, "frequency_cm-1": 12, "speed_km_per_s": 2.1, "lifetime_ps": 140, "percent_of_heat": 2.4}, {"branch": 1, "at": "q = (0, 0, 1/5)", "equivalent_wavevectors": 2, "frequency_cm-1": 12, "speed_km_per_s": 2.1, "lifetime_ps": 140, "percent_of_heat": 2.4}], "heat_capacity_weighted_anharmonic_linewidth_percent_of_frequency": 7.8, "that_linewidth_without_four_phonon_scattering_percent": 3.7, "cubic_forces_at_classical_thermal_displacements_percent_of_harmonic": 28, "four_phonon_percent_of_heat_carrying_phonons_scattering": 17, "tunnelling_percent_of_conductivity": 8}, "ground_state": {"method": "r²SCAN+rVV10", "program": "dft", "energy_above_hull_meV_per_atom": 54, "magnetic_order": "none"}, "notes_on_the_results": {"notes": ["The conductivity would be 20% higher without four-phonon scattering, and unchanged in the relaxation-time approximation.", "Our own correction for the longest sound waves, which phono3py's mesh samples poorly, gives 13% of the conductivity.", "The grains' walls are taken to scatter every phonon. The conductivity in grains includes 0.13 W/(m K) of tunnelling, which was calculated again with the walls' scattering added to the modes' widths. The values by axis within one grain include tunnelling.", "Tunnelling isn't calculated again for the mean values without four-phonon scattering and with one isotope of each element, but is held at 0.13 W/(m K).", "By the fitted force constants, the lowest optical mode at Γ is 61 cm⁻¹, moving the atoms mostly perpendicular to c, with 64% of its kinetic energy on Te and 35% on Cu (17% on Cu1 and 17% on Cu2); and the lowest mode of the waves that double the cell, at q = (1/2, 1/2, 0), is 38 cm⁻¹, with 66% of its kinetic energy on Te and 34% on Cu (18% on Cu1 and 16% on Cu2). Under 40 cm⁻¹ the fit can be off by tens of cm⁻¹, and can hide a weak instability. A mode can be low because its atoms are heavy, so these shares needn't show which atom is held most loosely.", "At 600 K its phonons are strongly damped. Heat then also shifts their frequencies, which is left out, and can change the value by a third or more.", "A separate calculation of its harmonic spectrum, by frozen waves, found no imaginary mode at its own wavevectors."]}, "run_times": {"this_property": ["Drawing of randomly displaced supercells: 1 s on 4 vCPUs (AMD EPYC).", "r²SCAN+rVV10 single point, 132 runs: from 9 s (27 atoms, 12 k-points) to 32 s (45 atoms, 16 k-points) on 16 vCPUs, summing to 37 min.", "r²SCAN+rVV10 single point, 4 runs (27 atoms, 9 k-points): 18 to 20 s each on 4 vCPUs (AMD EPYC), summing to 77 s.", "r²SCAN DFPT permittivity and Born charges with their ground state (9 atoms, 75 k-points, further k-points of its own for the field's response): 25 s on 16 vCPUs (AMD EPYC).", "phono3py and FourPhonon, phonon Boltzmann transport with three-phonon scattering and randomly sampled four-phonon processes, after a fit of force constants to given forces (9 atoms, 1,210 three-phonon q-points): 4.8 min on 16 vCPUs (AMD EPYC).", "Together these used 11 vCPU-hours."]}}